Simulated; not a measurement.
{"formula": "BaZn", "space_group": "Pm-3m", "property": "optical response and colour of a metal", "method": {"name": "r²SCAN", "program": "dft", "known_error": "In our tests on 21 metals, its reflectance near 633 nm missed the measured one by 4 percentage points in the median, but by 19 to 28 in copper, TiN and AuAl₂, and in an earlier test by 38 in VN."}, "notes": ["The spectrum is that of independent particles, without local fields or spin–orbit coupling. The free electrons' damping isn't calculated, but taken as 0.1 eV. The transitions between bands are smeared by 0.1 eV, and their lifetimes, which would smooth peaks and dips, are left out.", "A reflectance is a flat surface's at normal incidence, and the colour is that of its mirror reflection in daylight. They and ε are means over polarisations. The film is free-standing and has that mean ε, and the sunlight is AM1.5G. The sphere is far smaller than the wavelength, and a value for a range is a mean over photon energy. The dip is the lowest clear local minimum from 390 to 750 nm, and its place is only rough.", "The lowest plasmon is taken as the first energy at which ε₁ rises through zero with an ε₂ under 2, or under 5 if that zero is sharp. The strongest peak of energy loss can lie far higher.", "The remaining notes are on the crystal's structure and ground state.", "A real form can lie above another if it is made at high pressure or temperature. DFT can also misrank two forms, as r²SCAN puts rutile above anatase, and hcp Co above bcc."], "caution": "The crystal's structure or ground state is in some doubt; see the notes after the results.", "structure": {"cell": {"a": 4.08}, "sites": [["Ba", "1a", 0, 0, 0], ["Zn", "1b", 0.5, 0.5, 0.5]], "relaxed_in": "r²SCAN", "starting_structure": "a calculated one from the Materials Project"}, "values": {"unscreened_plasma_energy_of_free_electrons_eV": 4.95, "lowest_plasmon_eV": 3.5, "interband_onset_eV": null, "width_of_clear_window_above_plasmon_eV": 0.0, "reflectance_percent": {"450 nm": 68, "550 nm": 60, "633 nm": 52, "650 nm": 50}, "permittivity_at_633_nm": {"ε1": -2.8, "ε2": 13}, "dip_in_reflectance": {"wavelength_nm": 660, "reflectance_percent": 50}, "interband_ε2": {"0.5 eV": 25, "0.75 eV": 24, "1 eV": 26, "1.25 eV": 17, "1.5 eV": 10, "2 eV": 14, "3 eV": 3.3, "5 eV": 2.8}, "plasmonic_quality_−ε1/ε2_at_633_nm": 0.21, "colour_CIELAB": {"L*": 82, "a*": -5, "b*": -7, "C*": 8}, "sunlight_absorbed_by_an_opaque_piece_percent": 35, "daylight_through_a_10_nm_film_percent": 32, "absorption_of_a_small_sphere_in_water_um2_per_um3": {"400 to 700 nm": 38, "700 to 1350 nm": 8.3}, "mean_interband_ε2_from_800_to_2500_nm": 21}, "ground_state": {"method": "r²SCAN", "program": "dft", "energy_above_hull_meV_per_atom": 31, "magnetic_order": "none"}, "notes_on_the_results": {"notes": ["With the transitions between bands, the lowest plasmon lies at 3.50 eV, where the mean ε₁ rises through zero and ε₂, with the free electrons' part, is 1.9.", "Up to 8 eV, the mean ε₂ of the transitions between bands has local peaks of 14 at 2.1 eV, 8.1 at 4.1 eV and 2.5 at 6.3 eV. It is already over 1 at 0.3 eV, the lowest energy that is looked at, so no onset is given. It is over 1 at the plasmon, so no clear window, in which it would stay under 1, opens there.", "Between 0.5 and 5 eV, a small sphere of it in water absorbs with its most prominent peak at 3.28 eV, where its cross-section for each volume is 144 μm² per μm³ and ε is −2.7 + 2.1i. By 5 eV that cross-section has risen further, to 178. The sphere's plasmon needs ε₁ near −3.5 and a small ε₂.", "The remaining notes are on the crystal's structure and ground state.", "Another structure of this formula, one built by analogy with a form of SrZn, in space group Pnma, lies 19 meV per atom below the crystal."]}, "run_times": {"this_property": ["r²SCAN single point with independent-particle optics (2 atoms, 864 k-points, 24 empty bands): 14 s on 4 vCPUs (AMD EPYC)."]}}